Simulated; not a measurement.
{"formula": "Cr2MnRu", "space_group": "P4mm", "property": "Bader charges", "method": {"name": "r²SCAN, with Bader's analysis of the density", "program": "our DFT code", "known_error": "In our tests on over 100 crystals, our DFT code's and VASP's mean charges of an element differed by 0.01 e in the median, and by about 0.3 e at most, in perchlorates, where our DFT code's match a calculation with all the electrons."}, "notes": ["Sites are numbered by element in the order of the structure's list, and are given only where an element's atoms differ by 0.05 e or more.", "A Bader charge is not an oxidation state: in a salt it's usually smaller, and in an alloy it also counts how the atoms share the space.", "Our own script averages the atoms' charges, and gives any maximum of the density on a bond between two like atoms of a non-metal or metalloid to those atoms.", "Electrons between the atoms, as in an electride, count as an atom's unless the density has a maximum there.", "The remaining notes are on the crystal's structure and ground state.", "r²SCAN puts the magnetic metals Cr, Fe and Co too low in energy beside many of their compounds, so one that has been made can seem unstable, most of all where that element is among its competing phases.", "r²SCAN can give a metal moments that are too large, or that the real one lacks, and can choose the wrong order.", "r²SCAN's large moments on Cr made several metals' volumes over 5% too large in our tests."], "structure": {"cell": {"a": 2.992, "c": 6.006}, "sites": [["Cr", "1a", 0, 0, 0], ["Cr", "1b", 0.5, 0.5, 0.249], ["Mn", "1a", 0, 0, 0.497], ["Ru", "1b", 0.5, 0.5, 0.7573]], "relaxed_in": "r²SCAN", "starting_structure": "a calculated one from the Alexandria database"}, "values": {"mean_charges_e": {"Cr": 0.29, "Mn": 0.35, "Ru": -0.93}, "charges_of_unlike_sites_e": {"Cr1": 0.44, "Cr2": 0.15}, "mean_basin_volumes_Å3": {"Cr": 12.2, "Mn": 11.8, "Ru": 17.6}}, "ground_state": {"method": "r²SCAN", "program": "our DFT code", "energy_above_hull_meV_per_atom": 83, "magnetic_order": "ferrimagnetic"}, "run_times": {"this_property": ["Our DFT code, r²SCAN single point with Bader charges (4 atoms, 3,872 k-points, spin-polarised): 3.5 min on 4 vCPUs (Intel Xeon)."]}}